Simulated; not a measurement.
{"material": "amorphous SiO₂/largely crystalline HfO₂ with an oxide layer of 75% Zr and 25% Pm", "family": "dipole layers between amorphous silica and largely crystalline hafnia", "design": {"dopant": "Zr", "codopant": "Pm", "share": 25}, "added_cations_1e14_per_cm2": {"Pm": 1.81, "Zr": 5.44}, "method": "Learned potentials made this structure. NEP89 quenched the two films, and PET-MAD relaxed them, and then, with every mass set to 25 u, melted the middle of the stack at 5000 K, held it at 3200 K for 4.5 ps, cooled it to 1400 K in 9 ps and then to 100 K, and relaxed it. r²SCAN in our DFT code at 500 eV (PAW, Γ point, dipole correction) then relaxed it for up to 12 steps, towards 0.12 eV/Å. Atoms tagged 0 stayed where the potentials put them, and those tagged 2 moved as one body. The undoped stacks' and crystalline oxides' values were calculated beforehand in our DFT code, with the same PAW files. A threshold shift is the vacuum step of a blank, which is the same stack with a layer of HfO₂, less this stack's. The learned potential is poor for open 4f shells, so it melted La in place of Pm, and only the DFT relaxation tells the two apart. There Pm is trivalent, with its 4f electrons held in the core, so their levels are left out of the gap.", "check_against_measurements": "This method missed its check: for six elements, differences between mean shifts were 0.32 V off, where 0.25 was allowed and predicting no change gives 0.44. That supports a large change's direction, and not its size. The other quantities are unchecked. No measured shift was compared for Pm. No measured shift was compared for Zr.", "limits": "There is no silicon channel, gate metal or fixed charge, and the layer was put at the interface by hand. The potentials have no explicit long-range electrostatics. PET-MAD's energies favour large dipoles more than r²SCAN's do, so it probably exaggerates differences between layers. The slab's free faces can set its gap. The melt's height is fixed by an assumed volume for each oxide, which the added thickness mostly repeats.", "note": "This is one small glass. Its step scatters from glass to glass by 0.6 to 1.2 V, depending on the layer, so only the mean of many is a prediction. A state's shares are as our DFT code divides it among the atoms, and another division would give other shares.", "caution": "Some of these results are doubtful; see the notes after them.", "zero_of_the_shifts": "The blank only adds HfO₂ to HfO₂, which should shift nothing, yet its vacuum step lies 0.26 ± 0.05 V from that of the stack with no layer, for an unknown cause. So the zero of these shifts is unsure by about that much, and those from the blank were mostly more negative than the measured ones. This layer's mean shift is negative from the blank and positive from the stack with no layer, so the calculation doesn't show which way it moves a threshold.", "threshold_shift_of_all_cells_V": {"mean": -0.224, "standard_error": 0.069, "cells": 126, "mean_from_the_stack_with_no_layer": 0.037}, "r2SCAN": {"vacuum_step_hafnia_less_silica_eV": -1.907, "slab_gap_eV": 4.095, "highest_filled_state_shares": {"O": 0.93, "Si": 0.0, "Hf": 0.0, "Zr": 0.0, "Pm": 0.06}, "lowest_empty_state_shares": {"O": 0.41, "Si": 0.0, "Hf": 0.53, "Zr": 0.07, "Pm": 0.0}, "threshold_shift_V": -0.096, "largest_force_left_eV_per_angstrom": 0.112, "dopants": {"Pm": {"effective_coordination_number": 4.39, "oxygen_bond_angstrom": 2.295, "share_of_its_oxygens_on_Si": 0.22, "share_of_its_oxygens_on_Hf": 0.56}, "Zr": {"effective_coordination_number": 5.45, "oxygen_bond_angstrom": 2.093, "share_of_its_oxygens_on_Si": 0.41, "share_of_its_oxygens_on_Hf": 0.56}}, "Si_O_Si_bridges": 42, "oxygens_on_one_Si": 12, "O_O_bonds": 0}, "structure_from_the_learned_potentials": {"cell_angstrom": [10.5, 10.5, 30.0], "elements": "O O Si O Si Si Si O O O O Si O O O O O O O Si O Si O Si O Si Si O O Si O Si O O O O O Si O O Si O Si Si O O Si O O O O Si Si O O O Si O Si O O O O O O O O Si O Si Si O Hf O O Hf O Hf O O Hf O Hf O O O O O Hf Hf O O Hf O O O O Hf O O Hf O O O O O O O Hf Hf O O O O Hf O Hf O Hf Hf O O Hf Hf Hf O O Hf O O Hf O Hf O O O O Hf O Hf O O O O Zr Zr O Zr O O O O Zr O Zr O O O O Zr O Pm O O O O Pm", "tags": "01110001101101101001010101101101101111000100010111111011000110001001110122111111122221211221121121211211112212212122222112221121222221112211212111111111111111111111111", "positions_angstrom": [[1.367, 3.552, 9.254], [1.719, 9.159, 14.917], [6.828, 4.952, 9.764], [1.855, 4.553, 11.657], [2.68, 0.043, 7.458], [1.785, 3.06, 7.757], [7.221, 2.867, 6.142], [5.399, 7.427, 12.81], [8.951, 9.641, 11.262], [1.906, 1.447, 7.69], [9.808, 4.441, 13.447], [4.073, 8.275, 12.53], [5.672, 4.278, 8.845], [7.893, 8.528, 16.146], [4.419, 5.107, 12.56], [3.459, 10.0, 8.804], [1.935, 0.84, 13.658], [0.466, 3.497, 6.832], [2.461, 7.602, 8.784], [1.895, 4.316, 15.668], [6.526, 1.433, 5.741], [1.346, 8.353, 13.566], [8.234, 2.994, 7.494], [7.728, 10.439, 10.591], [9.153, 5.465, 6.764], [2.974, 4.458, 12.859], [5.18, 0.368, 12.47], [6.089, 9.77, 6.975], [8.239, 1.44, 10.315], [5.779, 5.958, 12.286], [8.081, 5.749, 9.083], [10.308, 8.769, 11.031], [9.93, 3.414, 10.983], [5.876, 3.805, 6.355], [9.966, 9.731, 15.856], [9.855, 7.226, 11.348], [6.038, 6.013, 10.693], [1.04, 3.393, 10.814], [10.291, 7.312, 8.078], [7.688, 7.738, 7.553], [4.943, 3.433, 7.666], [10.218, 1.498, 19.022], [8.811, 6.591, 7.885], [9.366, 3.856, 6.612], [3.839, 0.305, 6.311], [3.82, 8.444, 10.941], [5.399, 0.698, 6.707], [1.55, 1.945, 11.306], [8.227, 2.231, 12.779], [0.147, 7.35, 14.07], [2.741, 7.603, 13.157], [7.314, 1.642, 13.991], [8.485, 2.736, 11.239], [5.242, 8.067, 8.765], [7.403, 3.841, 10.791], [9.033, 6.657, 17.76], [3.756, 8.474, 9.336], [8.5, 3.417, 5.223], [6.584, 8.789, 8.142], [6.404, 10.389, 11.532], [10.392, 4.508, 19.14], [1.533, 9.385, 7.162], [3.312, 3.668, 7.455], [7.314, 9.8, 9.191], [4.478, 9.652, 13.283], [0.505, 9.265, 9.555], [5.182, 1.82, 7.898], [8.366, 10.076, 15.967], [5.787, 1.451, 13.504], [2.637, 1.59, 12.446], [1.046, 8.33, 8.341], [0.847, 9.162, 12.241], [8.468, 9.65, 23.243], [4.97, 0.585, 24.77], [4.986, 6.868, 20.908], [1.383, 0.251, 19.258], [1.51, 9.364, 21.042], [4.962, 5.403, 19.528], [8.443, 9.391, 21.072], [4.854, 7.584, 16.089], [10.296, 2.919, 20.6], [10.216, 5.517, 22.961], [1.464, 4.398, 23.247], [3.218, 0.262, 22.958], [3.217, 5.509, 22.952], [6.688, 9.47, 19.156], [10.218, 0.267, 22.95], [3.29, 9.447, 19.065], [1.584, 5.656, 18.567], [6.718, 6.985, 24.343], [1.466, 0.584, 24.771], [10.191, 9.415, 19.109], [3.614, 2.844, 17.419], [1.464, 3.026, 24.721], [6.831, 1.507, 19.1], [8.716, 6.135, 15.125], [4.963, 3.027, 24.725], [8.431, 5.284, 19.071], [3.216, 2.983, 22.765], [10.08, 2.063, 15.347], [6.797, 2.748, 20.747], [8.465, 5.837, 24.777], [4.926, 9.378, 21.05], [3.431, 6.695, 18.917], [1.283, 6.917, 20.202], [3.118, 1.568, 19.02], [10.217, 8.24, 22.764], [6.717, 8.238, 22.76], [6.74, 8.015, 20.546], [10.218, 6.987, 24.349], [4.968, 5.836, 24.766], [4.956, 4.149, 21.143], [10.218, 2.991, 22.763], [8.489, 4.151, 21.015], [3.218, 6.982, 24.34], [3.218, 8.235, 22.756], [10.219, 1.734, 24.345], [6.719, 0.266, 22.953], [6.718, 1.732, 24.348], [3.109, 2.786, 20.735], [0.396, 4.688, 16.117], [8.469, 0.584, 24.771], [1.467, 9.649, 23.242], [3.218, 1.732, 24.349], [10.205, 8.112, 20.656], [4.966, 1.624, 20.812], [8.467, 8.279, 24.716], [3.229, 8.055, 20.57], [4.967, 8.277, 24.714], [8.47, 3.026, 24.719], [4.967, 4.394, 23.246], [6.718, 5.513, 22.955], [8.468, 4.401, 23.249], [1.508, 4.083, 21.161], [1.432, 1.586, 20.856], [8.536, 1.617, 20.888], [1.47, 8.277, 24.715], [4.969, 9.648, 23.242], [5.26, 3.935, 17.036], [8.523, 0.242, 19.357], [1.47, 5.836, 24.772], [3.282, 2.915, 13.103], [6.712, 2.987, 22.768], [1.13, 7.13, 17.274], [9.164, 6.173, 13.038], [9.871, 7.507, 16.182], [7.327, 2.73, 15.207], [5.004, 0.27, 19.334], [2.75, 4.884, 16.919], [3.914, 0.949, 11.656], [6.544, 6.545, 18.889], [8.575, 6.888, 20.473], [1.019, 0.696, 15.432], [6.65, 4.028, 19.187], [9.252, 3.847, 15.309], [2.324, 4.974, 14.261], [2.265, 2.696, 15.873], [7.159, 5.637, 13.05], [8.228, 4.104, 17.21], [6.785, 2.604, 17.294], [8.066, 0.588, 17.204], [6.604, 6.481, 16.304], [1.767, 0.198, 17.224], [5.008, 1.332, 17.343], [7.83, 0.222, 14.57], [3.272, 4.084, 19.131], [3.051, 8.469, 16.766]]}, "structure_after_r2SCAN": {"cell_angstrom": [10.5, 10.5, 30.0], "elements": "O O Si O Si Si Si O O O O Si O O O O O O O Si O Si O Si O Si Si O O Si O Si O O O O O Si O O Si O Si Si O O Si O O O O Si Si O O O Si O Si O O O O O O O O Si O Si Si O Hf O O Hf O Hf O O Hf O Hf O O O O O Hf Hf O O Hf O O O O Hf O O Hf O O O O O O O Hf Hf O O O O Hf O Hf O Hf Hf O O Hf Hf Hf O O Hf O O Hf O Hf O O O O Hf O Hf O O O O Zr Zr O Zr O O O O Zr O Zr O O O O Zr O Pm O O O O Pm", "tags": "01110001101101101001010101101101101111000100010111111011000110001001110122111111122221211221121121211211112212212122222112221121222221112211212111111111111111111111111", "positions_angstrom": [[1.367, 3.552, 9.254], [1.814, 9.309, 14.946], [6.816, 4.978, 9.748], [1.881, 4.698, 11.586], [2.68, 0.043, 7.458], [1.785, 3.06, 7.757], [7.221, 2.867, 6.142], [5.518, 7.585, 12.742], [8.992, 9.724, 11.257], [1.906, 1.447, 7.69], [9.883, 4.669, 13.406], [4.176, 8.425, 12.509], [5.672, 4.278, 8.845], [8.063, 8.858, 16.176], [4.448, 5.297, 12.485], [3.459, 10.0, 8.804], [2.151, 0.955, 13.658], [0.466, 3.497, 6.832], [2.461, 7.602, 8.784], [1.986, 4.608, 15.602], [6.526, 1.433, 5.741], [1.466, 8.53, 13.564], [8.234, 2.994, 7.494], [7.789, 10.517, 10.541], [9.153, 5.465, 6.764], [3.012, 4.644, 12.777], [5.26, 0.561, 12.417], [6.089, 9.77, 6.975], [8.348, 1.505, 10.256], [5.838, 6.094, 12.226], [8.081, 5.749, 9.083], [10.364, 8.875, 11.047], [9.939, 3.556, 10.958], [5.876, 3.805, 6.355], [10.105, 10.047, 15.769], [9.929, 7.335, 11.345], [6.054, 6.092, 10.629], [1.047, 3.504, 10.815], [10.291, 7.312, 8.078], [7.688, 7.738, 7.553], [4.943, 3.433, 7.666], [10.463, 1.887, 18.926], [8.811, 6.591, 7.885], [9.366, 3.856, 6.612], [3.839, 0.305, 6.311], [3.839, 8.512, 10.932], [5.399, 0.698, 6.707], [1.546, 2.077, 11.377], [8.297, 2.374, 12.732], [0.256, 7.53, 14.036], [2.854, 7.775, 13.176], [7.365, 1.87, 13.952], [8.521, 2.82, 11.178], [5.242, 8.067, 8.765], [7.37, 3.856, 10.763], [9.222, 6.992, 17.667], [3.756, 8.474, 9.336], [8.5, 3.417, 5.223], [6.584, 8.789, 8.142], [6.485, 10.568, 11.502], [10.6, 4.874, 19.056], [1.533, 9.385, 7.162], [3.312, 3.668, 7.455], [7.314, 9.8, 9.191], [4.577, 9.826, 13.206], [0.505, 9.265, 9.555], [5.182, 1.82, 7.898], [8.515, 10.397, 15.935], [5.84, 1.652, 13.469], [2.734, 1.759, 12.417], [1.046, 8.33, 8.341], [0.922, 9.309, 12.234], [8.702, 10.06, 23.14], [5.204, 0.995, 24.667], [5.211, 7.271, 20.784], [1.604, 0.629, 19.184], [1.742, 9.773, 20.937], [5.168, 5.782, 19.411], [8.667, 9.798, 20.972], [5.008, 8.002, 16.082], [10.521, 3.303, 20.506], [10.45, 5.928, 22.858], [1.698, 4.809, 23.144], [3.452, 0.672, 22.855], [3.45, 5.919, 22.849], [6.905, 9.848, 19.057], [10.452, 0.677, 22.847], [3.532, 9.805, 18.952], [1.792, 6.014, 18.526], [6.952, 7.395, 24.24], [1.7, 0.994, 24.668], [10.406, 9.799, 19.014], [3.788, 3.236, 17.324], [1.697, 3.436, 24.618], [7.041, 1.885, 19.027], [8.749, 6.466, 15.072], [5.197, 3.437, 24.622], [8.645, 5.642, 18.976], [3.45, 3.393, 22.662], [10.245, 2.327, 15.268], [7.017, 3.14, 20.654], [8.699, 6.248, 24.674], [5.149, 9.79, 20.952], [3.622, 7.076, 18.819], [1.497, 7.322, 20.127], [3.303, 1.948, 18.92], [10.45, 8.651, 22.661], [6.951, 8.649, 22.657], [6.965, 8.407, 20.439], [10.452, 7.398, 24.246], [5.201, 6.246, 24.663], [5.17, 4.561, 21.042], [10.452, 3.401, 22.66], [8.71, 4.551, 20.93], [3.452, 7.392, 24.237], [3.451, 8.645, 22.653], [10.453, 2.144, 24.242], [6.953, 0.676, 22.85], [6.952, 2.142, 24.245], [3.324, 3.176, 20.638], [0.494, 5.002, 16.029], [8.702, 0.994, 24.668], [1.701, 10.059, 23.139], [3.452, 2.142, 24.246], [10.417, 8.507, 20.561], [5.173, 2.03, 20.7], [8.701, 8.689, 24.613], [3.456, 8.446, 20.469], [5.2, 8.687, 24.611], [8.703, 3.436, 24.615], [5.201, 4.804, 23.143], [6.952, 5.924, 22.852], [8.702, 4.811, 23.145], [1.741, 4.501, 21.051], [1.654, 1.985, 20.784], [8.769, 2.024, 20.78], [1.703, 8.688, 24.612], [5.202, 10.058, 23.139], [5.435, 4.365, 17.008], [8.756, 0.637, 19.256], [1.703, 6.247, 24.669], [3.335, 3.11, 13.05], [6.946, 3.397, 22.664], [1.304, 7.437, 17.21], [9.184, 6.382, 13.019], [10.055, 7.818, 16.079], [7.427, 2.988, 15.149], [5.225, 0.66, 19.23], [2.865, 5.206, 16.827], [4.004, 1.154, 11.591], [6.755, 6.923, 18.77], [8.794, 7.289, 20.355], [1.182, 0.951, 15.39], [6.859, 4.417, 19.112], [9.386, 4.087, 15.258], [2.388, 5.203, 14.169], [2.392, 3.002, 15.833], [7.22, 5.732, 12.958], [8.417, 4.422, 17.148], [6.935, 2.991, 17.23], [8.276, 0.942, 17.151], [6.8, 6.952, 16.356], [1.978, 0.47, 17.157], [5.202, 1.742, 17.265], [7.891, 0.465, 14.553], [3.484, 4.47, 19.038], [3.169, 8.768, 16.781]]}, "notes_on_the_results": {"known_limit": "Where our DFT code holds a lanthanide's 4f shell in the core, it uses pslibrary's PAW files with an added f projector. That projector was set by agreement with VASP, so a repeat in VASP isn't wholly independent. "}, "run_times": ["melt and quench of 2 cells with the learned potential PET-MAD, 64 runs (167 atoms): 2,367 to 5,759 s each on 4 vCPUs (AMD EPYC, Intel Xeon).", "r²SCAN relaxation in our DFT code, 127 runs (167 atoms): 127 to 958 s each on 16 vCPUs (AMD EPYC, Intel Xeon).", "HSE06 single point in our DFT code, 4 runs (167 atoms): 510 to 1,216 s each on 16 vCPUs (AMD EPYC, Intel Xeon)."]}